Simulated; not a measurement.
{"formula": "C5H22B11NSn", "space_group": "P-1", "property": "relaxed structure and formation energy", "method": {"name": "r²SCAN+rVV10", "program": "dft", "known_error": "On molecular and organic crystals with hydrogen in our tests, none with a Hubbard U, it put 14 formation energies 0.1 eV per atom below their measured enthalpies, and made volumes 5% too small, on average. Its competing phases and elements may have used any of our builds. Put on one zero, their energies agreed within 0.13 meV per atom in nine of ten, but about one magnetic run in fifty ended in another state."}, "notes": ["The values with spin–orbit coupling rest on a further run, with no atom moved. All the others leave it out.", "The hull is built from a list of measured and predicted phases of these elements, in the same method. Most of those were relaxed by a learned potential and then loosely by DFT, which in a few left the potential's cell as it was.", "The formation energy leaves out zero-point energy, which matters with so much hydrogen.", "The cohesive energy is relative to free atoms, and not to free molecules.", "An organic compound can lie far above the hull and still keep, since its bonds change only over high barriers.", "The groups are judged by their atoms' distances, and leave out bonds to metals.", "A label such as H1 counts that element's sites, in the structure's order.", "Our list of phases has no other structure of this formula, so none was compared.", "In a crystal of molecules, the gap in r²SCAN+rVV10 was typically 35 to 45% narrower than by G₀W₀ in our tests."], "structure": {"cell": {"a": 7.001, "b": 9.484, "c": 11.275, "alpha": 86.33, "beta": 87.89, "gamma": 70.28}, "sites": [["N", "2i", 0.0985, 0.1189, 0.2039], ["H", "2i", 0.0431, 0.5896, 0.8776], ["H", "2i", 0.0359, 0.8392, 0.0885], ["H", "2i", 0.0977, 0.1115, 0.657], ["H", "2i", 0.0858, 0.3429, -0.0125], ["H", "2i", 0.0922, 0.5739, 0.2631], ["H", "2i", 0.117, 0.8646, 0.6618], ["H", "2i", 0.1188, 0.6904, 0.7273], ["H", "2i", 0.1274, 0.2453, 0.4653], ["H", "2i", 0.2142, 0.4005, 0.0942], ["H", "2i", 0.1786, 0.4044, 0.393], ["H", "2i", 0.19, 0.651, 0.4986], ["H", "2i", 0.2018, 0.9851, 0.465], ["H", "2i", 0.2504, 0.9207, 0.8518], ["H", "2i", 0.2612, 0.7421, 0.9143], ["H", "2i", 0.2475, 0.3478, 0.812], ["H", "2i", 0.3397, 0.2168, 0.3649], ["H", "2i", 0.3334, 0.1224, 0.0972], ["H", "2i", 0.4175, 0.7551, 0.7905], ["H", "2i", 0.4255, 0.5702, 0.0823], ["H", "2i", 0.4354, 0.8886, 0.0508], ["H", "2i", 0.4556, 0.013, 0.7254], ["H", "2i", 0.4746, 0.5552, 0.6719], ["Sn", "2i", 0.4323, 0.2858, 0.5717], ["B", "2i", 0.0779, 0.8394, 0.3166], ["B", "2i", 0.1571, 0.8083, 0.1659], ["B", "2i", 0.1907, 0.654, 0.2693], ["B", "2i", 0.206, 0.9514, 0.24], ["B", "2i", 0.248, 0.7001, 0.4096], ["B", "2i", 0.2565, 0.8954, 0.3905], ["B", "2i", 0.3863, 0.6522, 0.1625], ["B", "2i", 0.3939, 0.838, 0.144], ["B", "2i", 0.4171, 0.3009, 0.7744], ["B", "2i", 0.4485, 0.5767, 0.3086], ["B", "2i", 0.4628, 0.895, 0.2771], ["C", "2i", 0.1018, 0.3453, 0.0836], ["C", "2i", 0.1061, 0.8047, 0.7461], ["C", "2i", 0.1841, 0.1887, 0.1299], ["C", "2i", 0.243, 0.2899, 0.4297], ["C", "2i", 0.2682, 0.8061, 0.8314]], "relaxed_in": "r²SCAN+rVV10", "before_relaxation": {"source": "a measured one from the Crystallography Open Database", "space_group": "P-1", "cell": {"a": 7.193, "b": 9.788, "c": 11.315, "alpha": 86.11, "beta": 87.95, "gamma": 69.28}, "sites": [["N", "2i", 0.0999, 0.1165, 0.2036], ["H", "2i", 0.0348, 0.6148, 0.8782], ["H", "2i", 0.047, 0.8397, 0.0947], ["H", "2i", 0.0728, 0.1114, 0.6559], ["H", "2i", 0.0815, 0.3472, 0.0015], ["H", "2i", 0.1077, 0.5893, 0.2655], ["H", "2i", 0.1079, 0.8563, 0.6655], ["H", "2i", 0.113, 0.7076, 0.7295], ["H", "2i", 0.1219, 0.2821, 0.4705], ["H", "2i", 0.1801, 0.3905, 0.1072], ["H", "2i", 0.1912, 0.4024, 0.4048], ["H", "2i", 0.2058, 0.6633, 0.4927], ["H", "2i", 0.2158, 0.975, 0.4585], ["H", "2i", 0.2494, 0.909, 0.8321], ["H", "2i", 0.2545, 0.7606, 0.896], ["H", "2i", 0.2687, 0.3422, 0.813], ["H", "2i", 0.3, 0.2372, 0.3798], ["H", "2i", 0.3021, 0.1307, 0.0978], ["H", "2i", 0.3893, 0.7604, 0.784], ["H", "2i", 0.4175, 0.5846, 0.088], ["H", "2i", 0.4289, 0.8823, 0.0555], ["H", "2i", 0.4586, 0.0281, 0.7293], ["H", "2i", 0.4788, 0.5352, 0.6744], ["Sn", "2i", 0.4338, 0.283, 0.5767], ["B", "2i", 0.0845, 0.8433, 0.317], ["B", "2i", 0.1577, 0.8133, 0.1653], ["B", "2i", 0.1947, 0.6614, 0.2691], ["B", "2i", 0.2078, 0.9513, 0.2382], ["B", "2i", 0.2548, 0.7053, 0.4093], ["B", "2i", 0.2613, 0.8966, 0.3885], ["B", "2i", 0.3828, 0.6587, 0.1611], ["B", "2i", 0.3901, 0.8392, 0.1415], ["B", "2i", 0.4218, 0.2983, 0.7783], ["B", "2i", 0.4491, 0.5834, 0.3067], ["B", "2i", 0.4615, 0.8944, 0.273], ["C", "2i", 0.0939, 0.3406, 0.0861], ["C", "2i", 0.0982, 0.808, 0.742], ["C", "2i", 0.1784, 0.1848, 0.1288], ["C", "2i", 0.2347, 0.304, 0.4393], ["C", "2i", 0.2629, 0.8097, 0.8207]]}}, "values": {"formation_energy_eV_per_atom": -0.138, "energy_above_hull_meV_per_atom": 126, "cohesive_energy_eV_per_atom": 4.33, "band_gap_eV": 3.67, "gap_is_direct": false, "least_direct_gap_eV": 3.7, "density_g_per_cm3": 1.58, "volume_Å3_per_atom": 8.79, "magnetic_order": "none", "formation_energy_with_spin_orbit_eV_per_atom": -0.138, "band_gap_with_spin_orbit_eV": 3.64, "least_direct_gap_with_spin_orbit_eV": 3.67, "covalent_groups_of_non_metals_per_formula_unit": {"C4H19B11N": 1, "CH3": 1}, "dimensions_of_bonding": 0, "is_polar": false, "nearest_neighbours_Å": {"H–C": 1.09, "H–B": 1.19, "N–C": 1.29, "N–B": 1.55, "Sn–C": 2.11}, "neighbours": {"N": "2 C at 1.29 and 1.48 Å and 1 B at 1.55 Å", "H1, H4, H6, H7, H8, H9, H10, H13, H14, H16, H17 and H18": "1 C at 1.09 to 1.10 Å", "H2, H3, H5, H11, H12, H15, H19, H20, H21 and H22": "1 B at 1.19 Å", "Sn": "1 C at 2.11 Å and 5 B (3 at 2.29, 1 at 2.30 and 1 at 2.31 Å)", "B1, B2, B3, B7 and B8": "1 H at 1.19 Å and 5 B at 1.76 to 1.79 Å", "B4": "1 N at 1.55 Å and 5 B (1 at 1.75, 1 at 1.76 and 3 at 1.77 Å)", "B5, B6, B9, B10 and B11": "1 H at 1.19 Å, 4 B at 1.75 to 1.91 Å and 1 Sn at 2.29 to 2.31 Å", "C1 and C5": "3 H at 1.09 to 1.10 Å and 1 C at 1.47 to 1.52 Å", "C2": "2 H at 1.09 Å (108° apart), 1 N at 1.48 Å and 1 C at 1.52 Å (N–C–C 110°)", "C3": "1 H at 1.09 Å, 1 N at 1.29 Å and 1 C at 1.47 Å (N–C–C 128°)", "C4": "3 H at 1.09 Å and 1 Sn at 2.11 Å"}, "lowest_mixture_of_other_formulas": [{"formula": "CH4", "space_group": "I-43m", "share_of_atoms": 0.5, "formation_energy_eV_per_atom": -0.258, "structure_is_from": "the Materials Project"}, {"formula": "SnB12H12", "space_group": "C2/c", "share_of_atoms": 0.312, "formation_energy_eV_per_atom": -0.156, "structure_is_by_analogy": true}, {"formula": "B4C", "space_group": "Cm", "share_of_atoms": 0.125, "formation_energy_eV_per_atom": -0.13, "structure_is_from": "the Materials Project"}, {"formula": "BN", "space_group": "P6_3/mmc", "share_of_atoms": 0.05, "formation_energy_eV_per_atom": -1.409, "structure_is_from": "the Materials Project"}, {"formula": "Sn", "share_of_atoms": 0.013}], "energy_above_that_mixture_meV_per_atom": 126}, "measured": ["Measured at 150 K: a = 7.193 Å, b = 9.788 Å, c = 11.315 Å, α = 86.11°, β = 87.95° and γ = 69.28° (Dalton transactions, 2013; COD 7020718). The relaxed volume is 5.4% smaller. In the measured cell, the relaxed fractional coordinates put every atom but H within 0.18 Å of its measured place, and every H within 0.36 Å. A measured place of H is often rough, above all where it was found with X-rays, which hardly see H and put it too near the atom that it is bonded to.", "Measured: volume 9.29 Å³/atom (150 K, diffraction)."], "notes_on_the_results": {"notes": ["DFT reaches this structure both by itself and after a learned potential has taken the relaxation's first steps. No distortion of lower symmetry was looked for, except any that an order of spins or orbitals brings, so the crystal may be unstable against one.", "Its volume ends 5% smaller than in the measured structure from which it began. The calculation leaves out thermal and zero-point expansion.", "The strongest bonds, judged by their lengths, form separate SnB₁₁C₅NH₂₂ groups, and the shortest contact between those is H–H at 2.05 Å. Between atoms other than H it is C–C at 3.30 Å.", "The formation energy is relative to N₂ molecules, H₂ molecules, grey Sn, α-rhombohedral B and graphite.", "No moments survive from a start with parallel spins.", "The band gap is indirect, from the zone-boundary point k = (0, 0.5, 0) to the zone-boundary point k = (0, 0.5, 0.5). At their nearest, the two edges' k-points lie 0.28 Å⁻¹ apart. The least direct gap lies at a point near k = (0, 0.5, 0.33). Here k is in the reciprocal axes of the conventional cell."]}, "run_times": {"relaxation_and_ground_state": ["The learned potential PET-MAD, first guess at the structure, which DFT may not use (80 atoms): 58 s on 4 vCPUs (AMD EPYC).", "r²SCAN+rVV10 single point, 3 runs (80 atoms, 12 k-points): from 9 s to 15 s (spin-polarised) on 16 vCPUs (AMD EPYC), summing to 38 s.", "r²SCAN+rVV10 relaxation, 4 runs (80 atoms): from 10 s (12 k-points, 2 steps) to 38 s (12 k-points, 15 steps) on 16 vCPUs (AMD EPYC), summing to 1.7 min.", "r²SCAN+rVV10 single point with band energies, 2 runs (80 atoms, 12 k-points): 11 s (bands at 15 k-points) and 26 s (bands at 65 k-points) on 16 vCPUs (AMD EPYC).", "r²SCAN+rVV10+SOC single point with band energies (80 atoms, 12 k-points, bands at 12 k-points): 32 s on 16 vCPUs (AMD EPYC).", "Together these used 60 vCPU-minutes."]}}